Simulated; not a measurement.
{"formula": "CuAlS2", "space_group": "I-42d", "property": "effective masses", "method": {"name": "r²SCAN without spin–orbit coupling or phonons, as the bare bands' conductivity masses, averaged over each edge's carriers at 300 K", "program": "The DFT code and BoltzTraP2 26.3.1", "known_error": "In our tests against HSE06 with spin–orbit coupling, r²SCAN's mean masses were 8% off for the electrons of 12 semiconductors and 13% off for the holes of nine, which were mostly too light."}, "notes": ["A carrier's mass is the harmonic mean over directions.", "The distance to the next band is the least at one k-point, among the states within 0.1 eV of the edge.", "The remaining notes are on the crystal's structure and ground state.", "r²SCAN puts Cu's and Ag's filled d levels too high, so such a compound's gap is typically 0.6 to 1.1 eV too narrow, and can close."], "structure": {"cell": {"a": 5.294, "c": 10.478}, "sites": [["Cu", "4a", 0, 0, 0], ["Al", "4b", 0, 0, 0.5], ["S", "8d", 0.2568, 0.25, 0.125]], "relaxed_in": "r²SCAN", "starting_structure": "a measured one from the Crystallography Open Database"}, "values": {"electron_mass_mₑ": 0.39, "electron_masses_by_direction_mₑ": {"in the ab plane": 0.34, "along c": 0.61}, "electron_density_of_states_mass_mₑ": 0.54, "effective_density_of_conduction_states_at_300_K_per_cm3": 1e+19, "conduction_bottom_at": "Γ", "distance_to_the_next_conduction_band_eV": 0.02, "hole_mass_mₑ": 1.5, "hole_masses_by_direction_mₑ": {"in the ab plane": 1.9, "along c": 1.1}, "hole_density_of_states_mass_mₑ": 1.5, "effective_density_of_valence_states_at_300_K_per_cm3": 4.4e+19, "valence_top_at": "Γ", "distance_to_the_next_valence_band_eV": 0.09}, "measured": ["Measured: electron mass 0.12 m_e (single crystal, exciton reflectivity analysis).", "Measured: hole mass 1.1 m_e (single crystal, heavy holes, topmost valence band V1, from exciton translation mass 1.0-1.3, exciton reflectivity analysis)."], "ground_state": {"method": "r²SCAN", "program": "dft", "energy_above_hull_meV_per_atom": 0, "magnetic_order": "none"}, "run_times": {"this_property": ["r²SCAN single point with band energies, 3 runs (8 atoms, 75 k-points): from 4 s (bands at 35 k-points) to 12 s (bands at 184 k-points) on 4 vCPUs (AMD EPYC), summing to 21 s.", "r²SCAN single point with band energies, 3 runs (8 atoms, 75 k-points): from 4 s (bands at 203 k-points) to 22 s (bands at 320 k-points) on 16 vCPUs, summing to 34 s.", "BoltzTraP2, band interpolation and Boltzmann transport (8 atoms, 5 bands, 440 irreducible k-points): 30 s on 4 vCPUs (AMD EPYC).", "Together these used 12 vCPU-minutes."]}}